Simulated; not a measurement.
{"formula": "Ba2InRhO6", "space_group": "Fm-3m", "property": "Bader charges", "method": {"name": "r²SCAN, with Bader's analysis of the density", "program": "our DFT code", "known_error": "In our tests on over 100 crystals, our DFT code's and VASP's mean charges of an element differed by 0.01 e in the median, and by about 0.3 e at most, in perchlorates, where our DFT code's match a calculation with all the electrons."}, "notes": ["A Bader charge is not an oxidation state: in a salt it's usually smaller, and in an alloy it also counts how the atoms share the space.", "Our own script averages the atoms' charges, and gives any maximum of the density on a bond between two like atoms of a non-metal or metalloid to those atoms.", "Electrons between the atoms, as in an electride, count as an atom's unless the density has a maximum there.", "The remaining notes are on the crystal's structure and ground state.", "Without a U, r²SCAN can turn an insulating oxide or halide with moments into a metal.", "r²SCAN can give a metal moments that are too large, or that the real one lacks, and can choose the wrong order."], "caution": "The crystal's structure or ground state is in some doubt; see the notes after the results.", "values": {"mean_charges_e": {"Ba": 1.59, "In": 2.01, "Rh": 1.82, "O": -1.17}, "mean_basin_volumes_Å3": {"Ba": 21.6, "In": 10.7, "Rh": 10.0, "O": 12.4}}, "structure": {"cell": {"a": 8.207}, "sites": [["Ba", "8c", 0.25, 0.25, 0.25], ["In", "4a", 0, 0, 0], ["Rh", "4b", 0.5, 0.5, 0.5], ["O", "24e", 0.2605, 0, 0]], "relaxed_in": "r²SCAN", "starting_structure": "a calculated one from the Alexandria database"}, "ground_state": {"method": "r²SCAN", "program": "our DFT code", "energy_above_hull_meV_per_atom": 8, "magnetic_order": "ferromagnetic"}, "notes_on_the_results": {"notes": ["The remaining notes are on the crystal's structure and ground state.", "The Rh ions lie on a symmetry axis and, by a rough count from the net moment, may have their d level partly filled. Uniform strains that split it led to no clearly lower state, but no run started from a Jahn–Teller distortion that alternates from ion to ion. So r²SCAN could have missed a gap that needs such a distortion, or an order of the orbitals or charges.", "The ground state leaves out spin–orbit coupling, which is strong on Rh, and can change or remove the moments, and with them the order and any gap."]}, "run_times": {"this_property": ["Our DFT code, r²SCAN single point with Bader charges (10 atoms, 1,024 k-points, spin-polarised): 43 s on 4 vCPUs (AMD EPYC)."]}}